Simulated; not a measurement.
{"formula": "CoCr4Te8", "space_group": "P-3m1", "property": "magnetic ground state among collinear orders", "method": {"name": "r²SCAN", "program": "dft", "known_error": "On metals of V to Ni other than oxides and halides in our tests, it told rightly whether a magnet has a net moment or is an antiferromagnet in 82 of 96, made strong magnets' net moments 14% too large on average, and gave moments to 13 of 22 that have no magnetic order. Its competing phases and elements may have used any of our builds. Put on one zero, their energies agreed within 0.13 meV per atom in nine of ten, but about one magnetic run in fifty ended in another state."}, "notes": ["The moments are spins alone, and a site's is that within a sphere whose radius is about 0.4 of its atom's shortest bond.", "A label such as Cr1 counts that element's sites, in the structure's order.", "The values with spin–orbit coupling rest on a further run, with no atom moved and the spins started along c. All the others leave it out.", "The polarisation is averaged over about 0.1 eV.", "Moments that are too large can reverse the polarisation's sign, as they do in iron.", "In our tests r²SCAN made most magnetic metals' net moments too large, a few by over half. A weak moment can be several times too large, and even a large one may not be real."], "caution": "Some of these results are doubtful; see the notes after them.", "structure": {"cell": {"a": 7.936, "c": 5.998}, "sites": [["Co", "1a", 0, 0, 0], ["Cr", "1b", 0, 0, 0.5], ["Cr", "3e", 0.5, 0, 0], ["Te", "2d", "1/3", "2/3", 0.2487], ["Te", "6i", 0.162, 0.838, 0.7643]], "relaxed_in": "r²SCAN", "starting_structure": "a calculated one, made by putting other elements into a structure from the Materials Project or the Crystallography Open Database and relaxing it with the learned potential PET-OMat"}, "values": {"magnetic_order": "ferromagnetic", "kind_of_order_is_decided_in_this_method": true, "net_moment_μB_per_formula_unit": 11.65, "magnetisation_T": 0.41, "site_moments_μB": {"Co": 0.69, "Cr1": 3.18, "Cr2": 3.11, "Te1": -0.2, "Te2": -0.19}, "spin_polarisation_at_fermi_level_percent": 46, "with_spin_orbit": {"sizes_of_spin_moments_μB": {"Co": 0.71, "Cr": 3.14, "Te": 0.19}, "net_spin_moment_μB_per_formula_unit": 11.76}, "without_it_on_the_same_k_points": {"sizes_of_spin_moments_μB": {"Co": 0.7, "Cr": 3.13, "Te": 0.19}, "net_spin_moment_μB_per_formula_unit": 11.64}, "list_of_orders": [{"order": "parallel spins", "energy_meV_per_magnetic_atom": 0}, {"order": "spins opposed in half of the Co–Cr1 pairs at 3.00 Å, none of the Co–Cr2 pairs at 3.97 Å, none of the Cr2–Cr2 pairs at 3.97 Å and half of the Cr1–Cr2 pairs at 4.97 Å (0.5 μB on Co)", "energy_meV_per_magnetic_atom": 34}, {"order": "spins opposed in none of the Co–Cr1 pairs at 3.00 Å, 2/3 of the Co–Cr2 pairs at 3.97 Å, 1/3 of the Cr2–Cr2 pairs at 3.97 Å and 2/3 of the Cr1–Cr2 pairs at 4.97 Å (0.5 μB on Co)", "energy_meV_per_magnetic_atom": 42}]}, "ground_state": {"method": "r²SCAN", "program": "dft", "energy_above_hull_meV_per_atom": 38}, "notes_on_the_results": {"notes": ["By their coarse meshes of k-points, the list's energies can be several meV off.", "This is the lowest state found from 16 collinear starts. The list's distances and energies, per Co or Cr atom, are from rougher runs with fewer k-points, on the structure relaxed from parallel spins. With the two compared states relaxed and with the full k-points, the best other state lies 30 meV per Co or Cr atom higher. The list leaves out further states, from +44 up."]}}